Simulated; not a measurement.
{"formula": "Sr2TeF2", "space_group": "I4/mmm", "property": "point defect", "of": {"defect": "Te on F's site"}, "method": {"name": "DD-RSH-CAM supercell at one k-point, with the atoms held where r²SCAN left them after a search in PBEsol, and corrected for its size", "program": "VASP 6.6.1, with our DFT code for the band gap and the permittivities, and pydefect 0.10.1 for the correction"}, "notes": ["Charges from +1 to −1 were calculated, in a supercell of 60 atoms whose images lie 11.8 Å apart. There, at one mean-value k-point, away from Γ, VASP relaxed nine defect structures with PBEsol, and then, with r²SCAN, the best at each charge that the defect held. A relaxation stops, often at its first step in the second functional, once it is predicted to gain under 4 meV more in the first or 8 meV in the second, and that gain is counted. One that runs out of steps may have up to 50 meV left. The size correction (after Kumagai and Oba) uses a static permittivity of 10.7 to 11.8 by axis.", "VASP then ran DD-RSH-CAM on four of the defect's structures and on the perfect cell, with the atoms held. Those are the states that were stable in r²SCAN or might become so, and the hybrid hasn't tested any other charge. The valence-band top is the perfect cell's highest level, moved by r²SCAN's step from its k-point to the true top, and the gap of 3.9 eV is DD-RSH-CAM's by our DFT code. These values leave out spin–orbit coupling, which narrows the ground state's gap by 0.04 eV. DD-RSH-CAM's share of exact exchange falls from 100% at short range to 24% at long range, which is the inverse of the crystal's electronic permittivity, and is half way between at 0.4 Å.", "Only the nearest neighbours are listed, so longer bonds may be left out.", "The remaining notes are on the crystal's structure and ground state.", "The gap in r²SCAN is typically 20 to 30% too narrow, by our tests."], "caution": "Some of these results are doubtful; see the notes after them.", "structure": {"cell": {"a": 4.161, "c": 13.18}, "sites": [["Sr", "4e", 0, 0, 0.3534], ["Te", "2a", 0, 0, 0], ["F", "4d", 0, 0.5, 0.25]], "relaxed_in": "r²SCAN", "starting_structure": "a calculated one, made by putting other elements into a structure from the Materials Project or the Crystallography Open Database and relaxing it with the learned potential PET-OMat"}, "values": {"host_band_gap_eV": 3.89, "stable_charges": [1, 0, -1], "transition_levels": [{"charges": "+1/0", "above_valence_band_eV": 0.96, "below_conduction_band_eV": 2.93}, {"charges": "0/-1", "above_valence_band_eV": 1.12, "below_conduction_band_eV": 2.77}]}, "ground_state": {"method": "r²SCAN", "program": "our DFT code", "energy_above_hull_meV_per_atom": 16, "magnetic_order": "none"}, "notes_on_the_results": {"notes": ["As the Fermi level rises through the gap, the defect's charge goes from +1 to 0, then −1. (+1/0) lies 0.96 eV above the valence-band top and 2.93 eV below the conduction-band bottom. (0/−1) lies 1.12 eV above the valence-band top and 2.77 eV below the conduction-band bottom.", "Counting from the valence-band top, the study from r²SCAN's energies, in HSE06's gap of 3.1 eV, has (+1/0) unsettled at 0.14 eV; (0/−1) at 1.07 eV. That puts (0/−1) 2.05 eV below HSE06's conduction-band bottom. That study's energy at a charge of 0 isn't plain r²SCAN's, whose self-interaction tends to spread a carrier. The trapped hole's energy is taken from its orbital, as calculated in the same structure without that carrier.", "At a charge of −1, it has 4 Sr at 2.89 Å and 4 F at 3.18 Å, where F had 4 Sr at 2.49 Å and 4 F at 2.94 Å. At a charge of 0, with one unpaired electron and 89% of the atoms' spin on two Te, it has 4 Sr at 2.89 to 3.11 Å, 4 F at 3.06 to 3.34 Å and 1 Te at 3.27 Å, where F had 4 Sr at 2.49 Å and 4 F at 2.94 Å, and lies 0.6 Å off the site. At a charge of +1, it has 1 Te at 2.78 Å, 4 Sr at 2.93 to 3.28 Å and 4 F at 3.03 to 3.39 Å, where F had 4 Sr at 2.49 Å and 4 F at 2.94 Å, and lies 0.8 Å off the site, and 2 Sr atoms have moved 0.7 Å away from the defect's site.", "With self-interaction taken out, the study in r²SCAN traps a hole 1.07 eV from the valence-band top, at a charge of 0. Methods can differ by half an eV or more on such a carrier, even on one structure.", "The charge 0 is stable by only 0.08 eV, which is within this method's error, so it may not be stable at all. In our tests on seven alkali halides, DD-RSH-CAM's gap was within 0.45 eV of the measured one in five, and 0.8 and 1.3 eV too wide in the two fluorides. So this gap may be too wide, and levels may lie nearer one edge or both than is given."], "on_the_method": {"known_error": "This sort of defect wasn't checked systematically, but donors' levels deeper than 0.1 eV were 0.4 eV from measured ones on average, and anion vacancies' 0.2 eV."}}, "run_times": {"this_property": ["Our DFT code, r²SCAN DFPT permittivity and Born charges with their ground state (5 atoms, 72 k-points, further k-points of its own for the field's response): 44 s on 4 vCPUs (Intel Xeon Platinum 8375C).", "Our DFT code, RPA@r²SCAN dielectric matrix at one q-point with its ground state (5 atoms, 9 k-points, 1,024 empty bands, 150 eV screening cutoff): 10 s on 16 vCPUs (Intel Xeon).", "Our DFT code, DD-RSH-CAM single point (5 atoms, 72 k-points): 16 s on 16 vCPUs (Intel Xeon).", "Our DFT code, r²SCAN single point (5 atoms, 72 k-points): 5 s on 4 vCPUs (Intel Xeon).", "Our DFT code, HSE06 single point (5 atoms, 72 k-points): 7 s on 16 vCPUs (AMD EPYC).", "Our DFT code, r²SCAN single point with band energies (5 atoms, 147 k-points, bands at 4 k-points): 6 s on 4 vCPUs (Intel Xeon).", "Our DFT code, r²SCAN DFPT Γ-point phonons, permittivity and Born charges with their ground state (5 atoms, 72 k-points, 243-point k-mesh for the density and further k-points of its own for the field's response): 68 s on 4 vCPUs (Intel Xeon).", "pydefect, finite-size charge corrections, 15 runs: 2 to 3 s each on 4 vCPUs (AMD EPYC), summing to 37 s.", "Its runs, timed or not, include those on the perfect crystal, and the semilocal search for the defect's structures."]}}